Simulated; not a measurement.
{"formula": "Re4Si7", "space_group": "Cm", "property": "a U for most anions' p and metals' d shells, and the gap", "method": {"name": "ACBN0, starting from the crystal as relaxed in HSE06", "program": "Octopus 16.4; Quantum ESPRESSO 7.5", "run_in": "PBEsol+U by ACBN0", "as_run": ["Octopus calculated a U, less its J, for each shell below, from its own orbitals and occupations by ACBN0, self-consistently in PBEsol, without spin or spin–orbit coupling and with no atom moved."], "by_quantity": ["band gap: PBEsol with ACBN0's U's; with no U on a p shell"], "in_general": "ACBN0 gives most anions' p shells and most metals' filled or filling d shells a U, from their Hartree–Fock energy, self-consistently in PBEsol without spin–orbit coupling. Its orbitals aren't orthogonalised, which can change gaps by 1 eV. A magnet starts from its ground state's order, and its orbitals' states aren't searched. On 67 crystals, four magnetic, our tests missed measured gaps by 0.5 eV on average, and by up to 2.4. Octopus calculates the U's and the bands, and Quantum ESPRESSO checks the gap with the same U's. Our own scripts read the gaps from them.", "caveats": ["The semiconductor called ReSi₂ lacks an eighth of that Si. This is Re₄Si₇, with those vacancies ordered."]}, "notes": ["Octopus calculated a U, less its J, for each shell below, from its own orbitals and occupations by ACBN0, self-consistently in PBEsol, without spin or spin–orbit coupling and with no atom moved.", "The band edges were sought on the k-mesh, and at the ground state's own edges and nearest valleys.", "No p shell gets a U in this crystal, so a gap between s and p bands stays about as narrow as in plain PBEsol."], "structure": {"cell": {"a": 23.096, "b": 3.127, "c": 8.272, "beta": 92.85}, "sites": [["Re", "2a", 0, 0, 0], ["Re", "2a", 0.1163, 0, 0.8598], ["Re", "2a", 0.2458, 0, 0.7404], ["Re", "2a", 0.3711, 0, 0.6075], ["Re", "2a", 0.4971, 0, 0.4789], ["Re", "2a", 0.622, 0, 0.3697], ["Re", "2a", 0.7459, 0, 0.2569], ["Re", "2a", 0.8704, 0, 0.115], ["Si", "2a", 0.038, 0, 0.2848], ["Si", "2a", 0.0779, 0, 0.5743], ["Si", "2a", 0.1742, 0, 0.1255], ["Si", "2a", 0.203, 0, 0.4498], ["Si", "2a", 0.3284, 0, 0.3122], ["Si", "2a", 0.3428, 0, 0.8921], ["Si", "2a", 0.4524, 0, 0.184], ["Si", "2a", 0.5306, 0, 0.78], ["Si", "2a", 0.5823, 0, 0.0732], ["Si", "2a", 0.6639, 0, 0.6782], ["Si", "2a", 0.7607, 0, 0.971], ["Si", "2a", 0.7896, 0, 0.5466], ["Si", "2a", 0.9156, 0, 0.4161], ["Si", "2a", 0.9256, 0, 0.7887]], "relaxed_in": "HSE06", "starting_structure": "a calculated one from the Materials Project"}, "values": {"band_gap_by_ACBN0_in_eV": "0.39 (with no U on a p shell)", "mean_U_of_the_most_electronegative_anion's_p_shell_by_ACBN0_in_eV": null}, "notes_on_the_results": {"notes": ["Hubbard U: Re1 5d 3.96, Re2 5d 3.89, Re3 5d 3.93, Re4 5d 3.96, Re5 5d 3.85, Re6 5d 3.97, Re7 5d 3.99 and Re8 5d 3.96 eV. No other shell gets one. A state counts towards a U by its share on that shell, so the U is smaller, often by half, where the shell's band mixes with another.", "Band gap: those U's give 0.39 eV (Quantum ESPRESSO, which checks it, gives 0.37 eV). It is indirect, and the least direct one is 0.70 eV. In plain PBEsol, on the same structure, there is no gap."]}, "run_times": {"this_calculation": ["Octopus, PBEsol ACBN0 self-consistent DFT+U ground state with a second run without U (22 atoms, 24 k-points, 52×18×70 real-space grid): 37 min on 16 vCPUs (AMD EPYC)."]}}